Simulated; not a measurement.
{"material": "amorphous Ti₇₄Nb₂₁Ge₅ oxide", "family": "optical oxide films and glasses", "design": {"base": "Ti", "second": "Nb", "second_percent": 21, "third": "Ge", "third_percent": 5, "fourth": null, "fourth_percent": 0}, "nominal_atomic_percent": {"Ge": 1.61, "Nb": 6.76, "O": 67.79, "Ti": 23.83}, "method": "One cell of this glass, which learned potentials quenched from the melt and DFT then relaxed. One cell's values scatter about the glass's. Springs kept the hot anions from pairing. So fast a quench leaves more disorder than a real glass has, and the composition may really crystallise or unmix. VASP then calculated the cells in r²SCAN+rVV10 at one k-point, without spin. A cell counts as relaxed if no force is over 0.15 eV/Å. A learned potential proposes how the ions follow a strain or a field, and directions in which it slides are pinned. That can leave one cell's modulus a fifth too high. The moduli are Voigt's averages, an upper bound. Neighbours are counted within 1.32 times the cation's usual distance to its three nearest anions, and their means are over the cations. The mean bond length averages each kind of bond's median. The formation energy is from the elements' crystals and molecules, whose runs had their own cutoff and k-meshes, with no correction. The electrons' responses are plain r²SCAN's. The spectrum is of independent electrons on a finer mesh, with the empty bands raised by HSE06's shift. Tauc's line is fitted where α is 30,000 to 200,000 per cm, and no gap is given where it ends well below the cells' lowest transitions. The index is at 633 nm, from ε∞ in a finite field, with that spectrum's dispersion.", "check_against_measurements": {"summary": "Against measurements on dense films and bulk glasses of oxides and oxynitrides, this method's mean error, and its root-mean-square error in a change, were: density 1% low and 5% (45 cases); Young's modulus 18% low and 21% (29 cases); index 1% high and 3% (34 cases); dielectric constant κ 3% low and 37% (76 cases); Tauc gap 13% low and 23% (31 cases, and 1 with no value). Over amorphous materials of all sorts, they were 1% high and 2% for 50 bond lengths, and 1% high and 13% for 53 coordination numbers. No formation energy or thermal conductivity was compared.", "properties": {"density": {"bar": "met", "least_change_taken_as_resolved": "12%"}, "Young's modulus": {"bar": "missed, with an error in a change of 21% (23% among films), against a bar of 11% and 64% for predicting no change", "least_change_taken_as_resolved": "26%"}, "refractive index": {"bar": "missed, with an error in a change of 4.1% among films, against a bar of 3.5% and 19% for predicting no change", "least_change_taken_as_resolved": "7%"}, "dielectric constant κ": {"bar": "missed, with an error in a change of 37% (45% among films), against a bar of 15% and 90% for predicting no change", "least_change_taken_as_resolved": "57%"}, "Tauc gap": {"bar": "missed, with an error in a change of 23%, against a bar of 9% and 39% for predicting no change", "least_change_taken_as_resolved": "26%"}, "mean bond length": {"bar": "missed, with an error in a change of 2.7% among films, against a bar of 2% and 22% for predicting no change", "least_change_taken_as_resolved": "4%"}, "mean coordination number": {"bar": "missed, with an error in a change of 13% (15% among films), against a bar of 10% and 69% for predicting no change", "least_change_taken_as_resolved": "17%"}}}, "atoms_in_the_cell": {"Ge": 1, "Nb": 8, "O": 70, "Ti": 24}, "density_g_per_cm3": 3.839, "youngs_modulus_gpa": 87.548, "mean_coordination": 5.364, "mean_bond_length_angstrom": 1.929, "formation_energy_ev_per_atom": -3.098, "static_dielectric_constant": 22.665, "refractive_index": 2.243, "tauc_gap_ev": 4.199, "bulk_modulus_gpa": 76.516, "shear_modulus_gpa": 33.433, "electronic_dielectric_constant": 4.752, "hse06_gap_between_levels_at_gamma_ev": 4.171, "failures": [], "structure_from_the_learned_potential": {"cubic_cell_side_angstrom": 10.995, "positions_angstrom": {"Ge": [[10.941, 4.701, 10.449]], "Nb": [[2.308, 9.16, 0.174], [0.057, 0.415, 9.195], [4.567, 0.26, 0.541], [6.2, 4.64, 2.804], [6.201, 4.067, 8.425], [9.959, 6.06, 7.624], [8.285, 9.344, 8.157], [1.944, 1.093, 2.39]], "O": [[6.12, 8.869, 3.379], [2.841, 7.319, 0.975], [4.495, 4.017, 8.823], [7.556, 0.605, 7.231], [0.819, 10.042, 10.056], [2.573, 5.899, 8.524], [5.21, 5.798, 7.148], [9.933, 5.04, 4.42], [3.216, 4.632, 0.342], [4.689, 6.776, 10.061], [4.982, 2.066, 0.311], [1.31, 0.097, 4.03], [4.015, 0.809, 2.583], [8.211, 6.696, 0.308], [5.665, 6.348, 1.829], [6.498, 0.227, 4.696], [0.954, 5.992, 0.018], [7.061, 2.892, 9.628], [7.818, 9.175, 6.201], [2.779, 6.819, 6.27], [8.918, 10.458, 3.787], [3.274, 4.66, 5.231], [1.006, 8.935, 1.466], [3.999, 9.42, 1.367], [10.128, 2.153, 8.072], [0.384, 7.229, 7.391], [10.901, 4.486, 6.906], [1.413, 7.575, 3.85], [6.224, 8.317, 0.54], [8.376, 1.83, 0.969], [1.36, 1.06, 7.934], [0.955, 3.689, 9.4], [6.263, 0.07, 1.638], [8.307, 9.955, 9.982], [8.396, 7.637, 4.025], [1.919, 5.41, 2.826], [8.49, 5.956, 6.489], [4.072, 7.245, 3.671], [6.798, 5.847, 9.159], [3.012, 0.933, 5.823], [10.59, 1.491, 10.594], [4.921, 2.165, 4.829], [8.538, 9.053, 1.628], [6.419, 8.728, 8.52], [6.623, 4.442, 0.691], [1.46, 2.658, 1.408], [9.734, 5.278, 9.302], [1.766, 9.519, 6.826], [6.287, 2.976, 6.893], [10.125, 3.946, 0.772], [6.546, 2.703, 2.61], [4.95, 0.3, 7.441], [0.983, 2.62, 5.615], [8.909, 2.694, 5.743], [8.023, 5.54, 2.686], [0.045, 0.543, 1.976], [4.382, 4.242, 2.745], [6.592, 5.017, 4.596], [9.85, 10.55, 7.959], [2.487, 0.257, 0.765], [5.896, 10.709, 10.195], [4.081, 8.424, 7.963], [2.727, 3.336, 7.221], [10.145, 2.306, 3.409], [10.51, 0.453, 5.691], [2.513, 2.632, 3.527], [2.162, 8.015, 9.631], [3.561, 10.33, 9.904], [10.406, 6.779, 2.053], [9.068, 7.776, 8.381]], "Ti": [[6.02, 1.227, 6.33], [10.104, 2.189, 1.248], [5.626, 1.255, 3.398], [6.514, 6.362, 0.063], [9.22, 1.256, 6.835], [4.988, 8.073, 2.278], [2.72, 4.036, 2.0], [2.97, 2.742, 5.313], [7.305, 9.791, 0.541], [4.908, 10.023, 8.7], [10.364, 3.411, 4.977], [8.74, 7.238, 2.008], [1.159, 7.161, 2.106], [2.817, 6.131, 10.431], [2.098, 7.906, 7.674], [10.391, 0.452, 3.767], [1.474, 0.152, 6.089], [7.604, 9.379, 4.438], [6.785, 2.651, 0.437], [3.461, 5.1, 7.133], [0.91, 3.065, 7.712], [5.391, 7.133, 8.418], [8.286, 5.868, 4.588], [2.721, 6.42, 4.421]]}}, "structure_relaxed_by_dft": {"cubic_cell_side_angstrom": 11.009, "positions_angstrom": {"Ge": [[10.942, 4.723, 10.473]], "Nb": [[2.312, 9.184, 0.153], [0.071, 0.453, 9.195], [4.567, 0.268, 0.523], [6.207, 4.619, 2.811], [6.22, 4.018, 8.508], [9.971, 6.077, 7.647], [8.275, 9.377, 8.172], [1.958, 1.084, 2.402]], "O": [[6.11, 8.89, 3.377], [2.832, 7.347, 0.948], [4.638, 3.843, 9.142], [7.567, 0.588, 7.248], [0.864, 10.094, 10.027], [2.64, 5.912, 8.514], [5.171, 5.691, 7.213], [9.949, 5.021, 4.424], [3.166, 4.655, 0.338], [4.682, 6.787, 10.104], [5.035, 2.059, 0.322], [1.324, 0.124, 4.066], [4.023, 0.817, 2.571], [8.217, 6.685, 0.312], [5.687, 6.346, 1.851], [6.512, 0.223, 4.701], [0.925, 6.054, 11.008], [7.217, 2.86, 9.665], [7.787, 9.186, 6.212], [2.735, 6.893, 6.205], [8.937, 10.46, 3.83], [3.179, 4.71, 5.144], [0.947, 8.938, 1.382], [4.011, 9.438, 1.335], [10.178, 2.18, 8.074], [0.414, 7.22, 7.437], [10.942, 4.505, 6.914], [1.366, 7.616, 3.763], [6.237, 8.311, 0.554], [8.417, 1.805, 1.027], [1.394, 1.118, 7.953], [0.966, 3.736, 9.417], [6.274, 0.06, 1.632], [8.308, 9.932, 10.001], [8.376, 7.63, 4.032], [1.899, 5.437, 2.764], [8.525, 5.952, 6.489], [4.04, 7.27, 3.625], [6.784, 5.845, 9.189], [3.04, 0.97, 5.861], [10.617, 1.503, 10.618], [4.929, 2.165, 4.821], [8.537, 9.06, 1.658], [6.416, 8.689, 8.553], [6.64, 4.429, 0.712], [1.461, 2.644, 1.416], [9.724, 5.278, 9.314], [1.747, 9.594, 6.874], [6.205, 2.915, 6.958], [10.153, 3.953, 0.792], [6.572, 2.693, 2.634], [4.959, 0.232, 7.437], [1.025, 2.604, 5.663], [8.912, 2.723, 5.767], [8.039, 5.516, 2.698], [0.06, 0.53, 1.998], [4.384, 4.236, 2.729], [6.581, 5.036, 4.606], [9.846, 10.592, 7.999], [2.489, 0.262, 0.756], [5.902, 10.69, 10.205], [4.086, 8.397, 7.951], [2.794, 3.434, 7.218], [10.19, 2.302, 3.442], [10.517, 0.487, 5.716], [2.522, 2.621, 3.536], [2.166, 8.033, 9.621], [3.554, 10.353, 9.89], [10.375, 6.758, 2.054], [9.083, 7.807, 8.341]], "Ti": [[6.011, 1.204, 6.346], [10.144, 2.186, 1.262], [5.65, 1.239, 3.39], [6.525, 6.332, 0.075], [9.228, 1.277, 6.861], [5.007, 8.088, 2.25], [2.715, 4.042, 1.984], [3.011, 2.761, 5.306], [7.315, 9.793, 0.557], [4.91, 9.997, 8.715], [10.391, 3.411, 5.011], [8.715, 7.242, 2.021], [1.109, 7.166, 2.017], [2.808, 6.155, 10.413], [2.097, 7.978, 7.67], [10.412, 0.447, 3.783], [1.478, 0.227, 6.108], [7.599, 9.392, 4.449], [6.849, 2.633, 0.424], [3.4, 5.224, 6.997], [0.963, 3.111, 7.724], [5.375, 7.094, 8.454], [8.286, 5.856, 4.589], [2.667, 6.475, 4.339]]}}, "run_times": ["melt and quench on the learned potential PET-MAD-S 1.6 (with VASP's single points, to correct its pressure), 6 runs (99 to 103 atoms): 8,318 to 8,759 s each on 4 vCPUs (AMD EPYC).", "r²SCAN+rVV10 relaxation in VASP, 6 runs (99 to 103 atoms): 784 to 20,017 s each on 16 vCPUs (AMD EPYC, Intel Xeon).", "r²SCAN response to a field in VASP, 4 runs (99 to 103 atoms): 2,092 to 3,608 s each on 16 vCPUs (AMD EPYC, Intel Xeon).", "r²SCAN+rVV10 force constants in VASP, 4 runs (99 to 103 atoms): 1,307 to 2,406 s each on 16 vCPUs (AMD EPYC, Intel Xeon).", "r²SCAN+rVV10 elastic constants in VASP, 5 runs (99 to 103 atoms): 1,343 to 5,950 s each on 16 vCPUs (AMD EPYC, Intel Xeon).", "HSE06 levels in VASP, 4 runs (99 to 103 atoms): 274 to 355 s each on 16 vCPUs (AMD EPYC, Intel Xeon).", "r²SCAN optical spectrum in VASP, 4 runs (99 to 103 atoms): 735 to 1,217 s each on 16 vCPUs (AMD EPYC, Intel Xeon).", "r²SCAN+rVV10 elastic constants in VASP, with no result: 7,487 s on 16 vCPUs (AMD EPYC)."]}